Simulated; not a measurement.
{"formula": "La3Rh2Pd2Ge4", "space_group": "Immm", "property": "Bader charges", "method": {"name": "r²SCAN, with Bader's analysis of the density", "program": "our DFT code", "known_error": "In our tests on over 100 crystals, our DFT code's and VASP's mean charges of an element differed by 0.01 e in the median, and by about 0.3 e at most, in perchlorates, where our DFT code's match a calculation with all the electrons."}, "notes": ["Sites are numbered by element in the order of the structure's list, and are given only where an element's atoms differ by 0.05 e or more.", "A Bader charge is not an oxidation state: in a salt it's usually smaller, and in an alloy it also counts how the atoms share the space.", "Our own script averages the atoms' charges, and gives any maximum of the density on a bond between two like atoms of a non-metal or metalloid to those atoms.", "Electrons between the atoms, as in an electride, count as an atom's unless the density has a maximum there."], "values": {"mean_charges_e": {"La": 1.59, "Rh": -0.66, "Pd": -0.94, "Ge": -0.4}, "charges_of_unlike_sites_e": {"Ge1": -0.73, "Ge2": -0.06}, "mean_basin_volumes_Å3": {"La": 21.7, "Rh": 19.2, "Pd": 23.4, "Ge": 19.8}}, "structure": {"cell": {"a": 4.166, "b": 4.338, "c": 25.377}, "sites": [["La", "2a", 0, 0, 0], ["La", "4j", 0.5, 0, 0.3526], ["Rh", "4i", 0, 0, 0.2502], ["Pd", "4j", 0.5, 0, 0.0997], ["Ge", "4i", 0, 0, 0.4505], ["Ge", "4j", 0.5, 0, 0.1991]], "relaxed_in": "r²SCAN", "starting_structure": "a calculated one from the Open Quantum Materials Database"}, "ground_state": {"method": "r²SCAN", "program": "our DFT code", "energy_above_hull_meV_per_atom": 0, "magnetic_order": "none"}, "run_times": {"this_property": ["Our DFT code, r²SCAN single point with Bader charges (11 atoms, 400 k-points): 67 s on 4 vCPUs (AMD EPYC)."]}}